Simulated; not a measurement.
{"formula": "La5AgTe8", "space_group": "I-4", "property": "dielectric response", "method": {"name": "r²SCAN perturbation theory for the field, and r²SCAN+rVV10 finite displacements for the vibrations, at 0 K", "program": "dft", "known_error": "In our tests against measurements, in r²SCAN, electronic permittivities over 5, in transition metals' compounds, were typically 16% too high (12 crystals)."}, "notes": ["In our tests on crystals that have gaps under 1.5 eV and no Pb or Bi, the electronic permittivity was up to 40% off.", "The indices and the reflectance, at normal incidence, hold well below the gap and above the vibrations, and the polarisability is by Clausius and Mossotti's relation. A single permittivity is a mean over directions, and the single index and the reflectance follow from the mean electronic permittivity. The principal indices are listed lowest first, and the birefringence is their spread.", "Tensors have x along a and y in the plane of a and b, and a Born tensor is that of the atom at its site's listed position, with a row for each direction of the field. An element's sites are numbered in the structure's order.", "The listed frequencies are harmonic, at Γ and transverse, with each degenerate set given once, and a negative one is imaginary. Stability away from Γ wasn't calculated.", "The values leave out spin–orbit coupling.", "The remaining notes are on the crystal's structure and ground state.", "r²SCAN+rVV10 puts Cu's and Ag's filled d levels too high, so such a compound's gap is typically 0.6 to 1.1 eV too narrow, and can close.", "With spin–orbit coupling a gap in r²SCAN+rVV10 is usually too narrow, so it needn't be nearer the real one than the gap without."], "caution": "Some of these results are doubtful; see the notes after them.", "values": {"static_permittivity": null, "electronic_permittivity": 11.0, "ionic_permittivity": null, "refractive_index": 3.31, "principal_refractive_indices": [3.271, 3.331, 3.331], "birefringence": 0.06, "reflectance_below_the_gap": 0.287, "electronic_polarisability_Å3_per_formula_unit": 81.9, "static_permittivity_tensor": null, "electronic_permittivity_tensor": [[11.1, 0, 0], [0, 11.1, 0], [0, 0, 10.7]], "born_charges_e": [{"site": "Ag", "mean": 1.75, "tensor": [[1.95, -0.12, 0], [0.12, 1.95, 0], [0, 0, 1.34]]}, {"site": "La1", "mean": 4.19, "tensor": [[4.08, -0.11, 0], [0.11, 4.08, 0], [0, 0, 4.42]]}, {"site": "La2", "mean": 4.19, "tensor": [[4.21, -0.03, -0.01], [0, 4.27, -0.05], [0.01, -0.04, 4.09]]}, {"site": "Te1", "mean": -2.85, "tensor": [[-3.18, -0.02, -0.29], [-0.1, -2.31, -0.29], [-0.32, -0.24, -3.06]]}, {"site": "Te2", "mean": -2.82, "tensor": [[-3.05, 0.39, 0.26], [0.32, -2.96, 0.14], [0.5, 0.2, -2.47]]}], "infrared_active_frequencies_cm-1": [-17, 33, 59, 59, 70, 70, 74, 80, 86, 88, 105, 112, 116, 117, 122, 127, 131, 133, 138, 140], "permittivity_that_each_adds": null, "other_optical_frequencies_cm-1": [57, 67, 79, 84, 98, 121, 123, 130, 138], "highest_polar_longitudinal_frequency_cm-1": 165}, "structure": {"cell": {"a": 9.544, "c": 9.797}, "sites": [["Ag", "2a", 0, 0, 0], ["La", "2c", 0, 0.5, 0.25], ["La", "8g", 0.1267, 0.2518, 0.6318], ["Te", "8g", 0.0682, 0.313, 0.9571], ["Te", "8g", 0.0784, 0.1796, 0.3136]], "relaxed_in": "r²SCAN+rVV10", "starting_structure": "a calculated one from the Alexandria database"}, "ground_state": {"method": "r²SCAN+rVV10", "program": "dft", "energy_above_hull_meV_per_atom": 35, "magnetic_order": "none"}, "notes_on_the_results": {"notes": ["The least direct gap is only 1.33 eV in r²SCAN+rVV10, whose gaps are usually too narrow, so the electronic permittivity and the figures that grow with it may be too large. In our tests r²SCAN's ε∞ was 7% above measurement in GaAs, but 29% in Cu₂O, whose band edge has d states.", "The static permittivity is too unsure to count as a result. A polar vibration, at 17i cm⁻¹, is too near zero to tell whether the crystal would distort, since for such a vibration a real frequency under 20 cm⁻¹ can't be told from an imaginary one. From the electrons and the real vibrations alone, the static permittivity would be 25.2 in the plane of a and b and 20.3 along c, with a mean of 23.6. That leaves out a polar vibration that came out imaginary or at zero, so a real crystal's value may be far higher for a field along that vibration's dipole.", "The lowest optical vibration's kinetic energy is 93% Ag, and the highest one's 59% La and 41% Te."]}, "run_times": {"this_property": ["r²SCAN+rVV10 finite-difference Γ-point phonons with their ground state, 2 runs (14 atoms): 6.1 min (4×4×4 k-mesh) and 13 min (192 k-points) on 16 vCPUs (Intel Xeon).", "r²SCAN DFPT permittivity and Born charges with their ground state (14 atoms, 4×4×4 k-mesh, further k-points of its own for the field's response): 50 s on 16 vCPUs (Intel Xeon).", "Together these used 5.2 vCPU-hours."]}}